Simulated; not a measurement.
{"formula": "Ge3As4", "space_group": "P-43m", "property": "orbital make-up of the electronic states", "method": {"name": "r²SCAN, with Löwdin's projections of the states", "program": "our DFT code", "known_error": "In our tests on 61 crystals, our DFT code and VASP agreed within 0.05 eV on a centre and 1 point on a share nine times in ten, but another choice of orbitals often changes a share by 10 to 60% of itself, and typically moves a centre by 0.1 eV, or by 0.3 for an early metal's d and 0.7 for a metal's p."}, "notes": ["Our DFT code projects the states on free atoms' orbitals, made orthogonal by Löwdin's method, and our own script averages over energy, so counts and shares are approximate.", "A shell's centre is the mean energy of the middle 80% of its filled states, over all its element's atoms, and its marks are the means around their 10% and 90% points. Its count includes its share of the bonds, so a formally empty shell has one too.", "Energies are from the valence-band top, and states are counted down to −17 eV. A shell may have gaps between its marks, so its centre is a mean and needn't be a level. Weight in a distant band can pull a mark far out, and the centre too.", "The shares of the highest filled and the lowest empty state are means over any states that are degenerate with them. Those within 0.3 eV can differ, since a flatter band nearby can outweigh that state.", "The rest of the states lies in shells that aren't named, such as most elements' outer s, or in no orbital, as between the atoms."], "caution": "The crystal's structure or ground state is in some doubt; see the notes after the results.", "values": {"filled_shells": {"Ge 4s": {"electrons_per_atom": 1.4, "centre_eV": -9.03, "lower_mark_eV": -12.8, "upper_mark_eV": -5.0}, "Ge 4p": {"electrons_per_atom": 2.5, "centre_eV": null, "lower_mark_eV": null, "upper_mark_eV": -1.3}, "As 4s": {"electrons_per_atom": 1.7, "centre_eV": -10.45, "lower_mark_eV": -12.8, "upper_mark_eV": -3.7}, "As 4p": {"electrons_per_atom": 3.4, "centre_eV": -3.05, "lower_mark_eV": -7.6, "upper_mark_eV": -0.7}}, "shares_within_0.3_eV_of_the_valence_band_top_percent": {"As 4p": 67, "Ge 4p": 21, "As 4s": 10, "Ge 4s": 1, "the rest": 2}, "shares_within_0.3_eV_of_the_conduction_band_bottom_percent": {"As 4p": 57, "Ge 4s": 29, "Ge 4p": 6, "As 4s": 1, "the rest": 7}, "shares_of_the_highest_filled_state_percent": {"As 4p": 65, "Ge 4p": 22, "As 4s": 11, "the rest": 2}, "shares_of_the_lowest_empty_state_percent": {"As 4p": 61, "Ge 4s": 32, "the rest": 8}}, "structure": {"cell": {"a": 5.463}, "sites": [["Ge", "3c", 0, 0.5, 0.5], ["As", "4e", 0.2207, 0.2207, 0.2207]], "relaxed_in": "r²SCAN", "starting_structure": "a calculated one from the Materials Project"}, "ground_state": {"method": "r²SCAN", "program": "our DFT code", "energy_above_hull_meV_per_atom": 56, "magnetic_order": "none"}, "notes_on_the_results": {"notes": ["Part of Ge 4p lies far down, among the s bands, which pull its lower mark down to −11.5 eV, and can pull its centre too, which comes out at −4.27 eV, so neither is given as a value.", "The remaining notes are on the crystal's structure and ground state.", "In r²SCAN, a gap as narrow as this crystal's is often half the real one, or less."]}, "run_times": {"this_property": ["Our DFT code, r²SCAN single point with density of states (7 atoms, 6×6×6 k-mesh, 10×10×10 k-mesh for the density of states): 22 s on 4 vCPUs (AMD EPYC)."]}}